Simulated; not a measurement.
{"formula": "Ag3UI2Br6", "space_group": "C2/m", "property": "band gap", "method": {"name": "HSE06, without phonons or spin–orbit coupling", "program": "dft", "known_error": "We have no test on such magnets, and in our tests on four magnetic dioxides of actinides HSE06 missed the measured gap by 0.3 eV on average."}, "notes": ["Whether the gap is direct is judged in the zone of the magnetic cell, which is twice as large as the crystal's primitive cell and folds its bands.", "Spin–orbit coupling, which is left out, splits a partly filled f shell, and may change this gap markedly.", "The remaining notes are on the crystal's structure and ground state.", "The ground state's moments on uranium are the spins alone, without the orbital moments that spin–orbit coupling brings. The real moments on uranium, and their order, may be quite different, or they may vanish.", "r²SCAN+U can choose the wrong magnetic order, or give one to a crystal that really has none."], "caution": "The crystal's structure or ground state is in some doubt; see the notes after the results.", "structure": {"cell": {"a": 15.022, "b": 8.268, "c": 6.571, "beta": 99.44}, "sites": [["Ag", "2a", 0, 0, 0], ["Ag", "4f", 0.25, 0.25, 0.5], ["U", "2d", 0, 0.5, 0.5], ["I", "4i", 0.1699, 0, 0.243], ["Br", "4i", 0.368, 0, 0.7388], ["Br", "8j", 0.0855, 0.265, 0.7436]], "relaxed_in": "r²SCAN+U (U = 1 eV on uranium)", "starting_structure": "a calculated one from the Alexandria database"}, "values": {"band_gap_eV": 1.49, "gap_type": "indirect", "least_direct_gap_eV": 1.52, "band_gap_with_spin_orbit_eV": null, "sizes_of_the_largest_moments_within_atomic_spheres_μB": {"U": 1.2}}, "ground_state": {"method": "r²SCAN+U", "program": "dft", "energy_above_hull_meV_per_atom": 31, "band_gap_eV": 0.62, "band_gap_with_spin_orbit_eV": 0.54, "magnetic_order": "antiferromagnetic", "kind_of_order_is_decided_in_this_method": false}, "notes_on_the_results": {"notes": ["HSE06 with spin–orbit coupling isn't set up here for magnets. The change that the coupling makes in r²SCAN+U would leave a gap of 1.41 eV, but what it does to this partly filled shell there needn't hold in HSE06.", "The remaining notes are on the crystal's structure and ground state.", "The magnetic order is undecided, since the lowest states are too close to rank with confidence.", "The ground state's band edges weren't searched for again with spin–orbit coupling, so its gap with that may be too wide."]}, "run_times": {"this_property": ["HSE06 single point with band energies, 2 runs (24 atoms, 12 k-points, bands at 7 k-points, spin-polarised): 14 to 23 min each on 32 vCPUs (Intel Xeon).", "PBEsol+U single point, 2 runs (24 atoms, 4 k-points, spin-polarised): 43 to 44 s each on 4 vCPUs (Intel Xeon).", "PBEsol+U single point (24 atoms, 4 k-points, spin-polarised): 89 s on 16 vCPUs (Intel Xeon).", "PBEsol+U search for the lowest filling of the orbitals (24 atoms, 4 k-points, spin-polarised, light settings): 4.3 min on 4 vCPUs (Intel Xeon).", "Together these used 21 vCPU-hours."]}}